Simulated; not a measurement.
{"series": "addition to dangling bonds, as the reaction changes (crystal: Si; face: (001)-2×1; cover of the other sites: Cl; at the two atoms of one dimer (bare Si and bare Si))", "what_changes": "the reaction", "about": "These values are gathered from the members' own records, and the series may have further members that aren't given here. A pair of members is compared in the methods that have both. The methods disagree on it if two put it in opposite orders, each by more than any stated margin, and it's otherwise too close to tell if one is within that margin. Signs are counted likewise. A percentage is null where the mean size is within the margin. Agreement between methods doesn't show that they're right.", "quantities": [{"quantity": "the largest rise on the whole way from the reactants to the products, any desorption included, in eV", "methods_and_checks": ["Plane-wave PAW DFT on slabs in the DFT code, with no zero-point terms. A learned potential proposed the structures, r²SCAN+rVV10 converged them, and any other method is a single point on those. This sort of step missed our check against measurements. Against the measured activation energy of acetylene's sticking on Si(001), with zero-point terms added and the lowest of our mechanisms, r²SCAN+rVV10 was 0.50 eV too low (311% of its size). On the same structures the error was 0.48 eV (302%) in HSE06-D3(BJ), 0.41 eV (255%) in rev-vdW-DF2, 0.01 eV (6%) in RPBE. An apparent activation energy of sticking is only a rough measure of the saddle's energy from the gas. RPBE has no dispersion term, so can put a state that dispersion binds, as it does a large adsorbed molecule, far too high. The methods' agreement is therefore also counted without it. A value “on a cluster” is a hybrid's on the slab, corrected to the named method on a cluster that is cut from it, and so isn't independent of that hybrid's."], "members": [{"member": "SiCl₂(g) → SiCl₂*", "note": "Its own record lists a doubt. Its barrier counts from a state that already has one of the new bonds, so its saddle is only the later part's. Its saddle is very loose, or another motion's.", "r²SCAN+rVV10": 0.18, "HSE06-D3(BJ)": 0.14, "rev-vdW-DF2": 0.15, "RPBE": 0.13, "ωB97M-V on a cluster": 0.19}, {"member": "SiH₂(g) → SiH₂*", "note": "No saddle was found. Its own record lists a doubt.", "r²SCAN+rVV10": 0.0}]}, {"quantity": "the reaction energy, in eV", "methods_and_checks": ["Plane-wave PAW DFT on slabs in the DFT code, with no zero-point terms. A learned potential proposed the structures, r²SCAN+rVV10 converged them, and any other method is a single point on those. This sort of step missed our check against measurements. Against the measured activation energy of acetylene's sticking on Si(001), with zero-point terms added and the lowest of our mechanisms, r²SCAN+rVV10 was 0.50 eV too low (311% of its size). On the same structures the error was 0.48 eV (302%) in HSE06-D3(BJ), 0.41 eV (255%) in rev-vdW-DF2, 0.01 eV (6%) in RPBE. An apparent activation energy of sticking is only a rough measure of the saddle's energy from the gas. RPBE has no dispersion term, so can put a state that dispersion binds, as it does a large adsorbed molecule, far too high. The methods' agreement is therefore also counted without it. A value “on a cluster” is a hybrid's on the slab, corrected to the named method on a cluster that is cut from it, and so isn't independent of that hybrid's."], "members": [{"member": "SiCl₂(g) → SiCl₂*", "note": "Its own record lists a doubt. Its barrier counts from a state that already has one of the new bonds, so its saddle is only the later part's.", "r²SCAN+rVV10": -2.63, "HSE06-D3(BJ)": -2.64, "rev-vdW-DF2": -2.15, "RPBE": -1.36, "ωB97M-V on a cluster": -2.26}, {"member": "SiH₂(g) → SiH₂*", "note": "Its own record lists a doubt.", "r²SCAN+rVV10": -3.95, "CCSD(T) on a cluster": -3.64, "HSE06-D3(BJ)": -3.91, "rev-vdW-DF2": -3.52, "RPBE": -3.11, "ωB97M-V on a cluster": -3.57}], "agreement": {"margin": 0.03, "all methods but RPBE and ωB97M-V on a cluster and CCSD(T) on a cluster": {"on_each_member's_sign": {"agree": 2, "disagree": 0}, "on_each_pair's_order": {"agree": 1, "disagree": 0}}, "all methods": {"on_each_member's_sign": {"agree": 2, "disagree": 0}, "on_each_pair's_order": {"agree": 1, "disagree": 0}}, "HSE06-D3(BJ) against r²SCAN+rVV10": {"on_each_member's_sign": {"agree": 2, "disagree": 0}, "on_each_pair's_order": {"agree": 1, "disagree": 0}, "mean_difference": 0.015, "mean_absolute_difference_as_percent_of_the_mean_size": 0.8, "mean_absolute_difference_in_changes_between_members_as_percent_of_their_mean_size": 3.8}, "rev-vdW-DF2 against r²SCAN+rVV10": {"on_each_member's_sign": {"agree": 2, "disagree": 0}, "on_each_pair's_order": {"agree": 1, "disagree": 0}, "mean_difference": 0.455, "mean_absolute_difference_as_percent_of_the_mean_size": 13.8, "mean_absolute_difference_in_changes_between_members_as_percent_of_their_mean_size": 3.8}, "RPBE against r²SCAN+rVV10": {"on_each_member's_sign": {"agree": 2, "disagree": 0}, "on_each_pair's_order": {"agree": 1, "disagree": 0}, "mean_difference": 1.06, "mean_absolute_difference_as_percent_of_the_mean_size": 32.1, "mean_absolute_difference_in_changes_between_members_as_percent_of_their_mean_size": 32.6}, "ωB97M-V on a cluster against r²SCAN+rVV10": {"on_each_member's_sign": {"agree": 2, "disagree": 0}, "on_each_pair's_order": {"agree": 1, "disagree": 0}, "mean_difference": 0.375, "mean_absolute_difference_as_percent_of_the_mean_size": 11.4, "mean_absolute_difference_in_changes_between_members_as_percent_of_their_mean_size": 0.8}}}]}